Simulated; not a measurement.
{"formula": "SrCa2BiN", "space_group": "P4/mmm", "property": "point defect", "of": {"defect": "Sr vacancy"}, "method": {"name": "r²SCAN+rVV10 supercell at one k-point, searched from several starting structures in PBEsol, corrected for its size, and set against HSE06's band edges", "program": "VASP 6.6.1, with our DFT code for the band edges and the permittivity, and pydefect 0.10.1 for the correction"}, "notes": ["At a charge of 0 or above, the vacancy's holes can bond the anions around it in many ways. So further starting structures brought those anions together, or moved one towards the empty site. The most promising new structures, if any, were also relaxed in r²SCAN+rVV10, and count where it finds them clearly lower. A still lower one isn't ruled out.", "N₂ is taken as no richer than at 1000 K and 1 bar, and all else is at 0 K.", "The remaining notes are on the crystal's structure and ground state.", "The ground state's two gaps alone don't show whether spin–orbit coupling has inverted the bands.", "Without spin–orbit coupling, the gap in r²SCAN+rVV10 of a compound of Pb, Bi or Po can be far wider than the real one, as it is in PbTe and Bi₂Te₃.", "With spin–orbit coupling a gap in r²SCAN+rVV10 is usually too narrow, unless the bands are inverted, so it needn't be nearer the real one than the gap without."], "caution": "Some of these results are doubtful; see the notes after them.", "structure": {"cell": {"a": 4.905, "c": 5.155}, "sites": [["Sr", "1a", 0, 0, 0], ["Ca", "2e", 0, 0.5, 0.5], ["Bi", "1c", 0.5, 0.5, 0], ["N", "1b", 0, 0, 0.5]], "relaxed_in": "r²SCAN+rVV10", "starting_structure": "a calculated one from the Alexandria database"}, "values": {"host_band_gap_eV": 0.83, "stable_charges": [0, -1, -2], "further_charges_may_be_stable": true, "transition_levels": [{"charges": "0/-1", "above_valence_band_eV": 0.0, "below_conduction_band_eV": 0.83, "kind": "shallow acceptor"}, {"charges": "-1/-2", "above_valence_band_eV": 0.02, "below_conduction_band_eV": 0.81, "kind": "shallow acceptor"}], "formation_energy_with_fermi_level_at_valence_band_top_eV": {"0": 2.98, "-1": 2.99, "-2": 3.01}, "formation_energy_with_fermi_level_in_mid_gap_eV": 2.18, "growth_for_these_energies": {"favours_the_defect": "most", "chemical_potentials_from_elements_at_0_K_eV": {"Sr": -1.14}, "in_equilibrium_with": ["the phases into which the crystal would decompose, in its place", "N₂ gas at 1000 K and 1 bar", "solid Sr₃BiN from the Materials Project", "solid Sr₄Bi₃ (structure by analogy)"]}, "opposite_growth": {"chemical_potentials_from_elements_at_0_K_eV": {"Sr": 0.0}, "in_equilibrium_with": ["the phases into which the crystal would decompose, in its place", "elemental Sr"], "adds_to_formation_energy_eV": 1.14}}, "ground_state": {"method": "r²SCAN+rVV10", "program": "our DFT code", "energy_above_hull_meV_per_atom": 20, "magnetic_order": "none"}, "notes_on_the_results": {"notes": ["Charges from +2 to −2 were calculated, in a supercell of 50 atoms whose images lie 11.1 Å apart. There, at one mean-value k-point, away from Γ, VASP relaxed 23 defect structures with PBEsol, and then, with r²SCAN+rVV10, the best at each charge that the defect held. A relaxation stops, often at its first step in the second functional, once it is predicted to gain under 4 meV more in the first or 8 meV in the second, and that gain is counted. One that runs out of steps may have up to 50 meV left. The size correction (after Kumagai and Oba) uses a static permittivity of 24 to 31 by axis, from our DFT code's perturbation theory with r²SCAN. That functional gives this crystal a direct gap of only 0.51 eV, so the permittivity is a rough one, from a coarse k-mesh that avoids the points of high symmetry.", "Aligned by the mean electrostatic potential, HSE06's valence-band top lies 0.32 eV below r²SCAN+rVV10's, and its conduction-band bottom 0.06 eV above r²SCAN+rVV10's, whose gap is 0.45 eV with the supercell's settings. These values leave out spin–orbit coupling, which narrows the ground state's gap by 0.30 eV. Unless it is said below, a deep level stays put while those edges move, so its depth changes by that edge's shift.", "The level (0/−1) is shallow: no deeper state of its hole was found by a search that began in PBEsol, and a hydrogen-like model with a calculated band mass of 0.22 free-electron masses binds it by under 0.01 eV. The level (−1/−2) is shallow: no deeper state of its hole was found by a search that began in PBEsol, and a hydrogen-like model with a calculated band mass of 0.22 free-electron masses binds it by roughly 0.018 eV.", "At a charge of −2, its 2 nearest N (at first 2.58 Å away) move about 0.15 Å outwards.", "These energies put the crystal 20 meV per atom above its competing phases of other formulas, which is within the functional's error, so it is taken as level with them, which narrows the chemical potentials' range or fixes them.", "With the Fermi level at the valence-band top, Ca on Sr's site and a distant vacancy of Ca together cost 0.6 eV less, so there this vacancy may turn into such a pair.", "These numbers aren't settled, and are only for information. With the Fermi level at the valence-band top, the formation energy came out at 4.48 eV at a charge of +1.", "With the Fermi level at the valence-band top, the formation energy is 4.43 eV at a charge of +2. By these runs that charge is never stable, and in a larger cell the defect may not keep it."], "on_the_method": {"known_error": "This sort of defect wasn't checked systematically, but donors' levels deeper than 0.1 eV were 0.4 eV from measured ones on average, and anion vacancies' 0.6 eV; formation energies were 0.5 eV off for Schottky and Frenkel pairs, nearly all in halides, and a like calculation of neutral oxygen vacancies was 0.8 eV off."}}, "run_times": {"this_property": ["Our DFT code, r²SCAN single point, 2 runs (5 atoms): 6 s (5×5×5 k-mesh) and 8 s (320 k-points) on 4 vCPUs (AMD EPYC).", "Our DFT code, r²SCAN single point with band energies, 2 runs (5 atoms, 192 k-points): 6 s (bands at 3 k-points) and 10 s (bands at 113 k-points) on 4 vCPUs (AMD EPYC).", "Our DFT code, HSE06 single point (5 atoms, 128 k-points): 16 s on 16 vCPUs (Intel Xeon).", "Our DFT code, r²SCAN single point with band energies (5 atoms, 216 k-points, bands at 4 k-points): 5 s on 4 vCPUs (Intel Xeon).", "Our DFT code, r²SCAN DFPT permittivity and Born charges with their ground state (5 atoms, 5×5×5 k-mesh): 3.0 min on 4 vCPUs (Intel Xeon).", "Our DFT code, r²SCAN DFPT Γ-point phonons with their ground state (5 atoms, 5×5×5 k-mesh): 9.0 min on 4 vCPUs (Intel Xeon).", "pydefect, finite-size charge corrections, 21 runs: 2 to 3 s each on 4 vCPUs, summing to 52 s.", "Its runs, timed or not, include those on the perfect crystal, and any on an element, but not those behind its hull of competing phases."]}}